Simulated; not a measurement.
{"material": "amorphous SiO₂/largely crystalline HfO₂ with an oxide layer of 75% Ta and 25% V", "family": "dipole layers between amorphous silica and largely crystalline hafnia", "design": {"dopant": "Ta", "codopant": "V", "share": 25}, "added_cations_1e14_per_cm2": {"Ta": 5.44, "V": 1.81}, "method": "Learned potentials made this structure. NEP89 quenched the two films, and PET-MAD relaxed them, and then, with every mass set to 25 u, melted the middle of the stack at 5000 K, held it at 3200 K for 4.5 ps, cooled it to 1400 K in 9 ps and then to 100 K, and relaxed it. r²SCAN at 500 eV (PAW, Γ point, dipole correction) then relaxed it for up to 12 steps, towards 0.12 eV/Å. Atoms tagged 0 stayed where the potentials put them, and those tagged 2 moved as one body. The undoped stacks' and crystalline oxides' values were calculated beforehand in the DFT code, with the same PAW files. A threshold shift is the vacuum step of a blank, which is the same stack with a layer of HfO₂, less this stack's.", "check_against_measurements": "This method missed its check: for six elements, differences between mean shifts were 0.32 V off, where 0.25 was allowed and predicting no change gives 0.44. That supports a large change's direction, and not its size. The other quantities are unchecked. No measured shift was compared for V.", "limits": "There is no silicon channel, gate metal or fixed charge, and the layer was put at the interface by hand. The potentials have no explicit long-range electrostatics. PET-MAD's energies favour large dipoles more than r²SCAN's do, so it probably exaggerates differences between layers. The slab's free faces can set its gap. The melt's height is fixed by an assumed volume for each oxide, which the added thickness mostly repeats.", "note": "This is one small glass. Its step scatters from glass to glass by 0.6 to 1.2 V, depending on the layer, so only the mean of many is a prediction. A state's shares are as the DFT code divides it among the atoms, and another division would give other shares.", "zero_of_the_shifts": "The blank only adds HfO₂ to HfO₂, which should shift nothing, yet its vacuum step lies 0.26 ± 0.05 V from that of the stack with no layer, for an unknown cause. So the zero of these shifts is unsure by about that much, and those from the blank were mostly more negative than the measured ones. This layer's mean shift is negative from the blank and positive from the stack with no layer, so the calculation doesn't show which way it moves a threshold.", "threshold_shift_of_all_cells_V": {"mean": -0.199, "standard_error": 0.051, "cells": 126, "mean_from_the_stack_with_no_layer": 0.058}, "r2SCAN": {"vacuum_step_hafnia_less_silica_eV": -1.555, "slab_gap_eV": 2.831, "highest_filled_state_shares": {"O": 0.95, "Si": 0.0, "Hf": 0.03, "V": 0.0, "Ta": 0.01}, "lowest_empty_state_shares": {"O": 0.26, "Si": 0.0, "Hf": 0.02, "V": 0.66, "Ta": 0.06}, "threshold_shift_V": -0.038, "largest_force_left_eV_per_angstrom": 0.082, "dopants": {"Ta": {"effective_coordination_number": 4.9, "oxygen_bond_angstrom": 1.938, "share_of_its_oxygens_on_Si": 0.26, "share_of_its_oxygens_on_Hf": 0.3}, "V": {"effective_coordination_number": 3.9, "oxygen_bond_angstrom": 1.712, "share_of_its_oxygens_on_Si": 0.0, "share_of_its_oxygens_on_Hf": 0.62}}, "Si_O_Si_bridges": 45, "oxygens_on_one_Si": 6, "O_O_bonds": 0}, "structure_from_the_learned_potentials": {"cell_angstrom": [10.5, 10.5, 30.0], "elements": "O O O Si O O Si O O Si Si Si O O Si Si O Si O Si O Si Si Si O O Si O Si O O O Si Si O O Si O O Si O O Si O O O O O O O O O O Si O Si Si O O Si O O O O O O O O Si O O O O O O O Hf Hf Hf Hf Hf Hf O Hf O Hf O O O O Hf O Hf O O O Hf O O Hf O O O O O O Hf Hf O O O O Hf Hf O O O O O O O O O O Hf O O O O O Hf Hf Hf Hf O Hf O Hf O O O O O Hf V O O Ta O O O O O Ta O Ta O O O O O V O O Ta O Ta O Ta O O O", "tags": "1001000010000011101111011111001000101000010000101111001100011000011101012112222121111112122211222211221111112121212121112122212122112222121212211111111111111111111111111111", "positions_angstrom": [[0.55, 0.135, 12.945], [1.394, 6.51, 7.579], [8.62, 4.161, 5.321], [0.515, 6.766, 11.217], [8.257, 10.079, 8.861], [5.277, 7.773, 5.793], [3.845, 8.242, 6.361], [9.301, 0.424, 6.76], [5.372, 8.186, 10.364], [4.896, 7.31, 9.072], [1.675, 0.043, 8.947], [8.517, 4.153, 8.449], [9.757, 8.275, 7.493], [2.667, 0.768, 7.91], [8.392, 10.268, 10.466], [7.067, 2.539, 11.211], [5.742, 2.327, 12.135], [6.628, 7.547, 6.647], [4.099, 6.1, 9.795], [0.183, 0.24, 14.529], [4.106, 1.996, 10.126], [6.542, 7.957, 11.476], [4.367, 3.67, 6.364], [5.145, 6.792, 13.635], [9.92, 9.95, 10.744], [9.751, 5.93, 11.861], [8.337, 5.322, 11.296], [0.921, 8.195, 11.912], [2.022, 5.938, 6.196], [6.277, 7.185, 8.214], [7.581, 9.141, 11.28], [3.202, 4.806, 6.23], [3.911, 0.792, 6.899], [8.727, 9.536, 7.411], [6.505, 2.777, 9.68], [3.847, 7.892, 7.965], [0.761, 9.795, 11.585], [3.892, 2.138, 5.941], [4.679, 3.568, 7.953], [0.535, 7.675, 8.299], [0.061, 2.708, 6.49], [7.864, 3.838, 11.828], [7.195, 4.681, 5.992], [7.486, 8.92, 6.579], [1.434, 8.998, 8.543], [0.747, 5.16, 5.479], [7.313, 3.364, 16.105], [3.81, 9.864, 6.118], [0.043, 7.085, 9.707], [7.975, 1.207, 11.094], [5.992, 8.015, 13.002], [3.184, 2.205, 12.838], [7.202, 4.192, 7.53], [10.064, 4.243, 6.141], [7.187, 6.459, 11.415], [3.456, 5.681, 11.235], [5.148, 2.332, 8.882], [7.341, 6.294, 5.93], [0.371, 0.977, 8.746], [4.206, 2.617, 11.647], [1.919, 10.421, 10.584], [2.702, 7.331, 5.607], [9.688, 4.899, 7.592], [8.979, 2.593, 8.566], [5.714, 4.137, 5.514], [1.849, 5.844, 11.216], [3.933, 4.182, 11.45], [8.452, 5.053, 9.731], [9.943, 1.676, 7.614], [4.012, 6.466, 12.541], [5.21, 1.019, 7.895], [4.555, 7.274, 15.045], [9.966, 0.911, 24.679], [10.435, 6.0, 17.01], [1.258, 7.016, 18.957], [1.216, 3.304, 22.663], [2.969, 4.722, 23.144], [1.216, 2.059, 24.251], [8.222, 7.304, 24.254], [10.068, 5.734, 19.147], [6.468, 4.723, 23.143], [8.203, 3.143, 20.431], [0.431, 9.248, 15.124], [8.226, 8.369, 20.605], [1.251, 9.729, 19.08], [2.882, 0.524, 19.3], [6.514, 9.698, 21.009], [8.228, 8.553, 22.671], [3.229, 5.628, 17.29], [1.218, 5.832, 22.863], [9.969, 9.968, 23.157], [1.22, 8.554, 22.67], [1.18, 3.063, 20.56], [6.45, 7.188, 20.637], [9.972, 8.6, 24.633], [2.968, 8.602, 24.627], [8.218, 2.057, 24.249], [2.966, 3.354, 24.619], [1.212, 4.49, 19.11], [6.457, 5.722, 19.242], [9.967, 3.353, 24.624], [4.717, 0.584, 22.86], [9.858, 1.932, 20.697], [10.015, 9.664, 21.025], [8.247, 1.889, 18.59], [8.204, 4.619, 18.999], [4.732, 8.484, 20.557], [2.864, 5.716, 19.386], [4.72, 5.836, 22.856], [3.039, 7.201, 20.766], [6.465, 3.353, 24.615], [2.906, 4.432, 21.023], [2.966, 9.97, 23.153], [6.612, 0.392, 19.045], [2.973, 6.159, 24.672], [9.897, 7.152, 20.614], [8.22, 0.58, 22.864], [9.937, 4.448, 20.932], [9.725, 8.566, 17.217], [1.241, 1.742, 19.026], [2.967, 0.914, 24.675], [6.382, 1.941, 20.354], [1.215, 0.582, 22.866], [4.715, 3.31, 22.66], [6.467, 9.971, 23.152], [6.527, 4.428, 20.98], [6.469, 6.16, 24.671], [4.759, 10.037, 19.224], [8.223, 3.304, 22.662], [8.22, 5.833, 22.86], [10.081, 0.49, 19.247], [4.674, 3.132, 20.538], [4.716, 2.06, 24.245], [4.721, 7.306, 24.25], [9.968, 6.158, 24.676], [9.969, 4.719, 23.148], [8.306, 9.808, 19.184], [1.219, 7.305, 24.255], [8.924, 4.976, 14.738], [6.47, 8.602, 24.624], [2.947, 9.707, 20.998], [4.719, 8.558, 22.668], [6.465, 0.913, 24.673], [1.225, 8.336, 20.545], [8.068, 8.032, 17.198], [7.926, 7.022, 15.847], [6.052, 5.463, 14.07], [7.206, 5.143, 15.529], [4.024, 2.452, 15.529], [9.278, 1.039, 14.857], [0.932, 6.574, 14.83], [4.176, 2.234, 18.6], [4.708, 4.712, 19.272], [0.767, 7.769, 16.294], [1.972, 3.996, 15.877], [2.302, 2.697, 14.511], [3.364, 0.354, 17.145], [0.826, 3.71, 13.765], [6.083, 1.053, 17.126], [3.024, 1.916, 20.819], [9.931, 0.662, 17.258], [4.446, 1.596, 16.981], [2.568, 8.103, 16.743], [6.751, 9.022, 17.271], [8.82, 1.979, 16.56], [10.001, 3.341, 16.526], [4.218, 7.042, 16.902], [8.12, 7.086, 18.719], [0.29, 4.796, 15.32], [1.401, 1.199, 15.088], [4.67, 7.328, 18.755], [6.048, 5.815, 17.057]]}, "structure_after_r2SCAN": {"cell_angstrom": [10.5, 10.5, 30.0], "elements": "O O O Si O O Si O O Si Si Si O O Si Si O Si O Si O Si Si Si O O Si O Si O O O Si Si O O Si O O Si O O Si O O O O O O O O O O Si O Si Si O O Si O O O O O O O O Si O O O O O O O Hf Hf Hf Hf Hf Hf O Hf O Hf O O O O Hf O Hf O O O Hf O O Hf O O O O O O Hf Hf O O O O Hf Hf O O O O O O O O O O Hf O O O O O Hf Hf Hf Hf O Hf O Hf O O O O O Hf V O O Ta O O O O O Ta O Ta O O O O O V O O Ta O Ta O Ta O O O", "tags": "1001000010000011101111011111001000101000010000101111001100011000011101012112222121111112122211222211221111112121212121112122212122112222121212211111111111111111111111111111", "positions_angstrom": [[0.621, -0.063, 12.995], [1.394, 6.51, 7.579], [8.62, 4.161, 5.321], [0.538, 6.698, 11.169], [8.257, 10.079, 8.861], [5.277, 7.773, 5.793], [3.845, 8.242, 6.361], [9.301, 0.424, 6.76], [5.358, 8.201, 10.351], [4.896, 7.31, 9.072], [1.675, 0.043, 8.947], [8.517, 4.153, 8.449], [9.757, 8.275, 7.493], [2.667, 0.768, 7.91], [8.422, 10.288, 10.459], [7.076, 2.54, 11.202], [5.756, 2.282, 12.12], [6.628, 7.547, 6.647], [4.145, 6.052, 9.758], [0.24, 0.058, 14.571], [4.111, 1.956, 10.109], [6.558, 7.989, 11.432], [4.367, 3.67, 6.364], [5.182, 6.756, 13.51], [9.933, 9.916, 10.767], [9.777, 5.888, 11.842], [8.342, 5.327, 11.287], [0.974, 8.112, 11.853], [2.022, 5.938, 6.196], [6.277, 7.185, 8.214], [7.561, 9.201, 11.267], [3.202, 4.806, 6.23], [3.911, 0.792, 6.899], [8.727, 9.536, 7.411], [6.502, 2.782, 9.678], [3.847, 7.892, 7.965], [0.795, 9.714, 11.574], [3.892, 2.138, 5.941], [4.679, 3.568, 7.953], [0.535, 7.675, 8.299], [0.061, 2.708, 6.49], [7.841, 3.856, 11.827], [7.195, 4.681, 5.992], [7.486, 8.92, 6.579], [1.434, 8.998, 8.543], [0.747, 5.16, 5.479], [7.322, 3.314, 15.854], [3.81, 9.864, 6.118], [0.026, 7.052, 9.684], [8.032, 1.242, 11.07], [5.998, 8.025, 12.95], [3.197, 2.087, 12.8], [7.202, 4.192, 7.53], [10.064, 4.243, 6.141], [7.23, 6.505, 11.368], [3.468, 5.61, 11.171], [5.148, 2.332, 8.882], [7.341, 6.294, 5.93], [0.371, 0.977, 8.746], [4.216, 2.551, 11.634], [1.925, 10.399, 10.581], [2.702, 7.331, 5.607], [9.688, 4.899, 7.592], [8.979, 2.593, 8.566], [5.714, 4.137, 5.514], [1.862, 5.762, 11.128], [3.933, 4.119, 11.446], [8.445, 5.044, 9.728], [9.943, 1.676, 7.614], [4.027, 6.433, 12.447], [5.21, 1.019, 7.895], [4.578, 7.199, 14.918], [10.029, 0.759, 24.48], [10.341, 5.854, 16.929], [1.302, 6.976, 18.591], [1.279, 3.152, 22.464], [3.032, 4.569, 22.945], [1.279, 1.906, 24.052], [8.285, 7.151, 24.055], [10.068, 5.593, 18.99], [6.531, 4.57, 22.944], [8.248, 3.0, 20.238], [0.567, 9.117, 15.258], [8.284, 8.251, 20.42], [1.346, 9.624, 18.851], [2.977, 0.415, 19.071], [6.555, 9.556, 20.81], [8.291, 8.4, 22.472], [3.302, 5.565, 17.093], [1.281, 5.68, 22.664], [10.032, 9.815, 22.958], [1.283, 8.401, 22.472], [1.248, 2.941, 20.359], [6.524, 7.048, 20.53], [10.035, 8.447, 24.434], [3.031, 8.449, 24.428], [8.28, 1.904, 24.05], [3.029, 3.202, 24.42], [1.259, 4.421, 18.953], [6.496, 5.623, 19.093], [10.03, 3.2, 24.425], [4.78, 0.431, 22.661], [9.921, 1.81, 20.469], [10.116, 9.53, 20.828], [8.224, 1.822, 18.39], [8.253, 4.508, 18.834], [4.801, 8.366, 20.367], [2.93, 5.584, 19.173], [4.782, 5.684, 22.657], [3.046, 7.069, 20.529], [6.528, 3.2, 24.416], [2.973, 4.294, 20.82], [3.029, 9.817, 22.954], [6.676, 0.28, 18.828], [3.036, 6.006, 24.473], [9.996, 7.038, 20.406], [8.283, 0.427, 22.666], [9.986, 4.306, 20.751], [9.783, 8.453, 17.252], [1.332, 1.64, 18.819], [3.03, 0.761, 24.476], [6.441, 1.796, 20.201], [1.278, 0.429, 22.667], [4.778, 3.157, 22.461], [6.53, 9.818, 22.953], [6.576, 4.292, 20.789], [6.532, 6.007, 24.472], [4.826, 9.907, 19.012], [8.286, 3.152, 22.464], [8.283, 5.68, 22.661], [10.179, 0.363, 19.039], [4.749, 3.001, 20.348], [4.779, 1.907, 24.046], [4.784, 7.153, 24.051], [10.031, 6.005, 24.477], [10.032, 4.567, 22.949], [8.369, 9.757, 19.083], [1.282, 7.152, 24.056], [9.009, 4.967, 14.578], [6.533, 8.449, 24.425], [3.014, 9.58, 20.783], [4.782, 8.406, 22.469], [6.528, 0.76, 24.474], [1.288, 8.23, 20.323], [8.143, 7.94, 17.063], [7.992, 7.006, 15.668], [6.124, 5.443, 13.887], [7.276, 5.103, 15.343], [4.115, 2.478, 15.402], [9.283, 0.825, 14.756], [1.165, 6.461, 14.987], [4.334, 2.121, 18.406], [4.756, 4.592, 19.082], [0.934, 7.64, 16.465], [1.914, 3.794, 15.923], [2.314, 2.6, 14.473], [3.478, 0.305, 16.915], [0.947, 3.705, 13.683], [6.23, 0.982, 16.866], [3.107, 1.78, 20.606], [9.923, 0.574, 17.102], [4.578, 1.533, 16.766], [2.774, 8.124, 16.742], [6.854, 8.981, 17.178], [8.743, 1.851, 16.375], [9.918, 3.22, 16.336], [4.322, 6.984, 16.767], [8.133, 6.988, 18.587], [0.335, 4.714, 15.266], [1.406, 1.118, 15.062], [4.818, 7.175, 18.636], [6.149, 5.753, 16.886]]}, "run_times": ["melt and quench of 2 cells with the learned potential PET-MAD, 64 runs (172 atoms): 2,149 to 5,078 s each on 4 vCPUs (AMD EPYC, Intel Xeon).", "r²SCAN relaxation, 128 runs (172 atoms): 144 to 738 s each on 16 vCPUs (AMD EPYC, Intel Xeon).", "HSE06 single point, 4 runs (172 atoms): 580 to 1,245 s each on 16 vCPUs (AMD EPYC, Intel Xeon)."]}